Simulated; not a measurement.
{"formula": "Hf2IrZn", "space_group": "P4/mmm", "property": "plasma frequency and Fermi velocity", "method": {"name": "r²SCAN", "program": "The DFT code and BoltzTraP2 26.3.1", "known_error": "In our tests on 28 metals, its plasma frequencies missed the measured ones by 13% in the median and were mostly too high, most of all in the magnets Fe and FeSn, at 1.7 and 2.6 times the measured."}, "notes": ["BoltzTraP2 interpolated the bands from 660 irreducible k-points. The sums over the Fermi surface are at 300 K, without spin–orbit coupling. The plasma frequency is Drude's, unscreened. All electrons are taken to have one mean free path λ, which isn't calculated. Correlations that make electrons heavier are left out."], "structure": {"cell": {"a": 3.307, "c": 6.416}, "sites": [["Hf", "2g", 0, 0, 0.2454], ["Ir", "1c", 0.5, 0.5, 0], ["Zn", "1d", 0.5, 0.5, 0.5]], "relaxed_in": "r²SCAN", "starting_structure": "a calculated one from the Alexandria database"}, "values": {"plasma_frequency_eV": 4.57, "rms_fermi_velocity_1e5_m_per_s": 5.39, "resistivity_times_mean_free_path_1e-16_ohm_m2": 13.1, "lowest_plasma_frequency_eV": 3.5, "highest_plasma_frequency_eV": 5.03, "resistivity_times_mean_free_path_along_best_axis_1e-16_ohm_m2": 11.4, "resistivity_times_mean_free_path_along_worst_axis_1e-16_ohm_m2": 19.0}, "ground_state": {"method": "r²SCAN", "program": "dft", "energy_above_hull_meV_per_atom": 87, "magnetic_order": "none"}, "notes_on_the_results": {"notes": ["The plasma frequency is 5.03 eV in the ab plane and 3.50 along c, with a root mean square of 4.57. On their own k-mesh, these sums have 0.48 states per eV and atom at the Fermi level.", "The resistivity times λ is 11.4 × 10⁻¹⁶ Ω m² in the ab plane and 19.0 along c, with a harmonic mean of 13.1.", "The remaining notes are on the crystal's structure and ground state.", "The crystal lies 87 meV per atom above another structure of this formula, one built by analogy with a form of Zr₂IrZn, in space group P2_1/m."]}, "run_times": {"this_property": ["r²SCAN single point with band energies, 5 runs (4 atoms, 576 k-points): from 7 s (bands at 108 k-points) to 33 s (bands at 660 k-points) on 4 vCPUs, summing to 70 s.", "BoltzTraP2, band interpolation and Boltzmann transport, 3 runs (4 atoms, 3 bands): from 4 s (108 irreducible k-points) to 5 s (660 irreducible k-points) on 4 vCPUs (AMD EPYC), summing to 13 s.", "Together these used 5.5 vCPU-minutes."]}}